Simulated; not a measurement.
{"formula": "Ta3FeRu2", "space_group": "P4/mmm", "property": "magnetic ground state among collinear orders", "method": {"name": "r²SCAN", "program": "dft", "known_error": "On metals of V to Ni other than oxides and halides in our tests, it told rightly whether a magnet has a net moment or is an antiferromagnet in 82 of 96, made strong magnets' net moments 14% too large on average, and gave moments to 13 of 22 that have no magnetic order. Its competing phases and elements may have used any of our builds. Put on one zero, their energies agreed within 0.13 meV per atom in nine of ten, but about one magnetic run in fifty ended in another state."}, "notes": ["The moments are spins alone, and a site's is that within a sphere whose radius is about 0.4 of its atom's shortest bond.", "A label such as Ta2 counts that element's sites, in the structure's order.", "The values with spin–orbit coupling rest on a further run, with no atom moved and the spins started along c. All the others leave it out.", "r²SCAN puts the magnetic metals Cr, Fe and Co too low in energy beside many of their compounds, so one that has been made can seem unstable, most of all where that element is among its competing phases.", "Plain r²SCAN's moments in the antiferromagnetic metals that we tested were about right where the measured ones are large, but 1 to 2 μB too high where those are about 2 μB or less. Plain r²SCAN also gives moments, small or large, to many metals that have no magnetic order."], "caution": "Some of these results are doubtful; see the notes after them.", "structure": {"cell": {"a": 3.1, "c": 9.572}, "sites": [["Ta", "1a", 0, 0, 0], ["Ta", "2g", 0, 0, 0.3428], ["Fe", "1d", 0.5, 0.5, 0.5], ["Ru", "2h", 0.5, 0.5, 0.1649]], "relaxed_in": "r²SCAN", "starting_structure": "a calculated one from the Alexandria database"}, "values": {"magnetic_order": "antiferromagnetic", "kind_of_order_is_decided_in_this_method": true, "net_moment_μB_per_formula_unit": 0.0, "site_moments_μB": {"Ta2": [0.09, -0.09], "Fe": [2.06, -2.06], "Ru": [0.04, -0.04]}, "with_spin_orbit": {"sizes_of_spin_moments_μB": {"Fe": 2.08}}, "without_it_on_the_same_k_points": {"sizes_of_spin_moments_μB": {"Fe": 2.08}}, "list_of_orders": [{"order": "spins opposed in 1/4 of the Fe–Fe pairs at 3.10 Å and all at 9.54 Å", "energy_meV_per_magnetic_atom": -5.6}, {"order": "spins opposed in none of the Fe–Fe pairs at 3.10 Å and half at 9.54 Å", "energy_meV_per_magnetic_atom": -4.5}, {"order": "spins opposed in 1/4 of the Fe–Fe pairs at 3.10 Å and none at 9.54 Å", "energy_meV_per_magnetic_atom": -1.6}, {"order": "the ground state's order (spins opposed in none of the Fe–Fe pairs at 3.10 Å and all at 9.54 Å)", "energy_meV_per_magnetic_atom": -0.5}, {"order": "parallel spins", "energy_meV_per_magnetic_atom": 0}, {"order": "spins opposed in all of the Fe–Fe pairs at 3.10 Å and none at 9.54 Å", "energy_meV_per_magnetic_atom": 30}]}, "ground_state": {"method": "r²SCAN", "program": "dft", "energy_above_hull_meV_per_atom": 32}, "notes_on_the_results": {"notes": ["By their coarse meshes of k-points, the list's energies can be several meV off.", "Spins are parallel out to 9.30 Å, and opposed in all of the Fe–Fe pairs at 9.57 Å and in none at 9.80 Å. The spins form alternating (001) layers, 9.6 Å apart.", "This is the lowest state found from 16 collinear starts. The list's distances and energies, per Fe, are from rougher runs with fewer k-points, on the structure relaxed from parallel spins. With the two compared states relaxed and with the full k-points, this state lies 6.0 meV per Fe below parallel spins. The order that is lowest in the list ends 0.8 meV per Fe above this one. The list leaves out further states, from +2.3 up."]}}